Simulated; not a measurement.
{"material": "monolayer WS₂ on Rh(111)", "family": "contacts to monolayer semiconductors", "design": {"channel": "WS2", "contact": "Rh", "face": null}, "system": "monolayer WS₂ on Rh(111)", "channel": "WS₂", "contact": "Rh", "contact_structure": "fcc", "contact_face": "(111)", "method": "One unstrained sheet on a slab of the contact, relaxed in r²SCAN+rVV10 by our DFT code, with 0.1 eV of Gaussian smearing, from a structure that the learned potential PET-MAD had chosen and relaxed. The free sheet's HSE06 band edges, with spin–orbit shifts from r²SCAN in VASP, are placed by the electrostatic potential at the sheet's innermost atoms. The values are the cells' weighted mean.", "check_against_measurements": {"summary": "Against published spectra of 18 monolayers on clean conductors (such as those of Bruix et al.), hole barriers were 0.20 eV off (root mean square, and 0.64 at worst), and the change from one channel to another 0.13 eV off, while three monolayer transistors' electron barriers (Xing et al. and Liu et al.) were 0.16 to 0.63 eV under the calculated ones. The change from one contact to another is much less sure: in those spectra it was 0.23 eV off, no better than predicting no change (0.20), and in devices, mostly of thicker flakes that were calculated as one sheet, it was 0.34 eV off against 0.42, a gain that rests on one laboratory's series, with only 5 of 14 large calculated changes measured at half their size or more. One more measured contact gave no result, as its relaxation didn't settle. A later comparison, with one spectrum each of MoSSe, WSSe, PtTe₂, phosphorene, arsenene and PbI₂ (such as that of Sakano et al.), was worse: their hole barriers were 0.38 eV off (0.73 for phosphorene), and a change of channel 0.41 eV, against 0.73 for predicting none. Beyond those, only the dichalcogenides of Mo and W, PtSe₂, InSe and GaSe were compared. The other properties, the metallic compounds and most of the other contacts weren't.", "properties": {"electron barrier": {"bar": "missed, with an error of 0.23 eV in a change of contact in spectra, against 0.20 for predicting no change, though it met the bar in devices and, over all the spectra, for a change of channel", "least_change_taken_as_resolved": "0.45 eV"}, "hole barrier": {"bar": "missed, with an error of 0.23 eV in a change of contact in spectra, against 0.20 for predicting no change, though it met the bar in devices and, over all the spectra, for a change of channel", "least_change_taken_as_resolved": "0.45 eV"}}, "failed": {"a barrier's change between two contacts, against spectra": "an error in a change of 0.23 eV, against a bar of 0.40 and 0.20 for predicting no change, though it beat that against devices"}}, "limits": "This is an ideal, clean and static contact to an undoped sheet, unlike a metal that is evaporated straight onto one. The free sheet's edges are moved rigidly, which leaves out the contact's screening of the gap and the mixing of their states. Barriers read from transistors can be far lower. Only Fe, Co and Ni have spin, and no charge density wave is looked for. The sheet can shift one thin slab's work function by up to about 0.3 eV.", "caution": "Some of these results are doubtful; see the notes after them.", "definitions": "The electron barrier is the sheet's conduction edge less the Fermi level, and the hole barrier the Fermi level less its valence edge. The spacing is between the two facing planes of atoms. The work of separation parts the two without letting either relax.", "free_sheet": {"lattice_A": [3.17, 3.17], "ionisation_energy_eV": 5.89, "electron_affinity_eV": 3.823}, "values": {"electron_barrier_eV": 0.949, "hole_barrier_eV": 1.118, "work_function_of_slab_underside_eV": 5.276, "vacuum_level_change_on_adding_sheet_eV": -0.526, "rigid_work_of_separation_J_per_m2": 1.305, "spacing_between_outer_planes_A": 2.277}, "cells": [{"contact_thickness": "4 planes", "contact_strains": [-0.0153, -0.0153], "area_A2": 78.3, "weight": 0.5, "values": {"electron_barrier_eV": 0.966, "hole_barrier_eV": 1.1, "work_function_of_slab_underside_eV": 5.248, "vacuum_level_change_on_adding_sheet_eV": -0.475, "rigid_work_of_separation_J_per_m2": 1.322, "spacing_between_outer_planes_A": 2.263}, "largest_force_eV_per_A": 0.025, "structure_from_learned_potential": {"cell_A": [[9.509, 0.0, 0.0], [-4.754, 8.235, 0.0], [0.0, 0.0, 26.038]], "symbols": ["W", "S", "S", "W", "S", "S", "W", "S", "S", "W", "S", "S", "W", "S", "S", "W", "S", "S", "W", "S", "S", "W", "S", "S", "W", "S", "S", "Rh", "Rh", "Rh", "Rh", "Rh", "Rh", "Rh", "Rh", "Rh", "Rh", "Rh", "Rh", "Rh", "Rh", "Rh", "Rh", "Rh", "Rh", "Rh", "Rh", "Rh", "Rh", "Rh", "Rh", "Rh", "Rh", "Rh", "Rh", "Rh", "Rh", "Rh", "Rh", "Rh", "Rh", "Rh", "Rh", "Rh", "Rh", "Rh", "Rh", "Rh", "Rh", "Rh", "Rh", "Rh", "Rh", "Rh", "Rh", "Rh", "Rh", "Rh", "Rh"], "positions_A": [[6.454, 1.351, 17.442], [6.46, 3.181, 19.004], [6.415, 3.204, 15.866], [4.847, 4.092, 17.466], [4.854, 5.931, 19.004], [4.794, 5.896, 15.868], [3.252, 6.82, 17.442], [3.275, 8.652, 19.004], [3.273, 8.652, 15.852], [9.625, 1.313, 17.44], [9.597, 3.145, 19.002], [9.656, 3.11, 15.865], [8.03, 4.076, 17.412], [8.029, 5.907, 18.971], [8.027, 5.906, 15.825], [6.442, 6.82, 17.412], [6.453, 8.63, 19.002], [6.495, 8.656, 15.863], [12.803, 1.334, 17.464], [12.784, 3.161, 19.038], [12.785, 3.161, 15.914], [11.19, 4.058, 17.464], [11.174, 5.91, 19.003], [11.178, 5.859, 15.866], [9.612, 6.823, 17.411], [9.636, 8.644, 19.003], [9.638, 8.713, 15.866], [-0.008, 0.006, 13.53], [2.508, 0.629, 13.621], [0.711, 2.578, 13.621], [-1.089, 4.454, 13.522], [-2.914, 6.319, 13.523], [5.09, 1.23, 13.623], [3.29, 3.169, 13.634], [1.481, 5.117, 13.623], [-0.387, 6.969, 13.521], [7.677, 1.893, 13.53], [5.881, 3.761, 13.623], [4.069, 5.699, 13.624], [2.2, 7.607, 13.531], [3.657, 7.179, 11.361], [-3.292, 7.812, 11.361], [-0.366, 1.478, 11.361], [7.314, 3.378, 11.361], [5.486, 5.279, 11.361], [4.023, 0.211, 11.361], [2.194, 2.112, 11.361], [0.366, 4.012, 11.361], [-1.463, 5.912, 11.361], [6.583, 0.845, 11.361], [4.754, 2.745, 11.361], [2.926, 4.645, 11.361], [1.097, 6.546, 11.361], [2.56, 6.123, 9.176], [5.12, 6.757, 9.176], [8.046, 0.422, 9.176], [6.217, 2.323, 9.176], [4.389, 4.223, 9.176], [-1.829, 7.39, 9.176], [1.097, 1.056, 9.176], [-0.731, 2.956, 9.176], [-2.56, 4.856, 9.176], [0.731, 8.024, 9.176], [3.657, 1.689, 9.176], [1.829, 3.59, 9.176], [0.0, 5.49, 9.176], [1.463, 5.068, 7.0], [4.023, 5.701, 7.0], [2.194, 7.601, 7.0], [5.12, 1.267, 7.0], [3.292, 3.167, 7.0], [-2.926, 6.334, 7.0], [4.754, 8.235, 7.0], [7.68, 1.9, 7.0], [5.852, 3.801, 7.0], [-0.366, 6.968, 7.0], [2.56, 0.633, 7.0], [0.731, 2.534, 7.0], [-1.097, 4.434, 7.0]]}, "structure_after_dft": {"cell_A": [[9.509, 0.0, 0.0], [-4.754, 8.235, 0.0], [0.0, 0.0, 26.038]], "symbols": ["W", "S", "S", "W", "S", "S", "W", "S", "S", "W", "S", "S", "W", "S", "S", "W", "S", "S", "W", "S", "S", "W", "S", "S", "W", "S", "S", "Rh", "Rh", "Rh", "Rh", "Rh", "Rh", "Rh", "Rh", "Rh", "Rh", "Rh", "Rh", "Rh", "Rh", "Rh", "Rh", "Rh", "Rh", "Rh", "Rh", "Rh", "Rh", "Rh", "Rh", "Rh", "Rh", "Rh", "Rh", "Rh", "Rh", "Rh", "Rh", "Rh", "Rh", "Rh", "Rh", "Rh", "Rh", "Rh", "Rh", "Rh", "Rh", "Rh", "Rh", "Rh", "Rh", "Rh", "Rh", "Rh", "Rh", "Rh", "Rh"], "positions_A": [[6.465, 1.357, 17.423], [6.471, 3.186, 18.986], [6.413, 3.219, 15.845], [4.849, 4.096, 17.461], [4.854, 5.942, 18.985], [4.784, 5.896, 15.846], [3.251, 6.83, 17.424], [3.279, 8.656, 18.982], [3.277, 8.656, 15.785], [9.628, 1.31, 17.423], [9.596, 3.141, 18.984], [9.67, 3.105, 15.844], [8.038, 4.082, 17.393], [8.033, 5.911, 18.949], [8.032, 5.91, 15.773], [6.447, 6.821, 17.393], [6.455, 8.626, 18.984], [6.51, 8.659, 15.842], [12.808, 1.34, 17.459], [12.787, 3.164, 19.032], [12.789, 3.165, 15.904], [11.197, 4.059, 17.46], [11.173, 5.919, 18.985], [11.176, 5.852, 15.844], [9.614, 6.828, 17.392], [9.649, 8.647, 18.984], [9.645, 8.731, 15.844], [-0.016, 0.006, 13.529], [2.496, 0.626, 13.61], [0.707, 2.587, 13.608], [-1.088, 4.457, 13.516], [-2.909, 6.315, 13.517], [5.085, 1.22, 13.609], [3.29, 3.168, 13.654], [1.488, 5.127, 13.612], [-0.389, 6.965, 13.515], [7.684, 1.882, 13.529], [5.89, 3.749, 13.613], [4.082, 5.695, 13.611], [2.208, 7.614, 13.531], [3.657, 7.179, 11.359], [-3.292, 7.812, 11.359], [-0.366, 1.478, 11.359], [7.314, 3.378, 11.359], [5.486, 5.279, 11.359], [4.023, 0.211, 11.359], [2.194, 2.112, 11.359], [0.366, 4.012, 11.359], [-1.463, 5.912, 11.359], [6.583, 0.845, 11.359], [4.754, 2.745, 11.359], [2.926, 4.645, 11.359], [1.097, 6.546, 11.359], [2.56, 6.123, 9.196], [5.12, 6.757, 9.196], [8.046, 0.422, 9.196], [6.217, 2.323, 9.196], [4.389, 4.223, 9.196], [-1.829, 7.39, 9.196], [1.097, 1.056, 9.196], [-0.731, 2.956, 9.196], [-2.56, 4.856, 9.196], [0.731, 8.024, 9.196], [3.657, 1.689, 9.196], [1.829, 3.59, 9.196], [0.0, 5.49, 9.196], [1.463, 5.068, 7.022], [4.023, 5.701, 7.022], [2.194, 7.601, 7.022], [5.12, 1.267, 7.022], [3.292, 3.167, 7.022], [-2.926, 6.334, 7.022], [4.754, 8.235, 7.022], [7.68, 1.9, 7.022], [5.852, 3.801, 7.022], [-0.366, 6.968, 7.022], [2.56, 0.633, 7.022], [0.731, 2.534, 7.022], [-1.097, 4.434, 7.022]]}}, {"contact_thickness": "5 planes", "contact_strains": [-0.0153, -0.0153], "area_A2": 78.3, "weight": 0.5, "values": {"electron_barrier_eV": 0.931, "hole_barrier_eV": 1.135, "work_function_of_slab_underside_eV": 5.304, "vacuum_level_change_on_adding_sheet_eV": -0.577, "rigid_work_of_separation_J_per_m2": 1.287, "spacing_between_outer_planes_A": 2.29}, "largest_force_eV_per_A": 0.007, "structure_from_learned_potential": {"cell_A": [[9.509, 0.0, 0.0], [-4.754, 8.235, 0.0], [0.0, 0.0, 28.257]], "symbols": ["W", "S", "S", "W", "S", "S", "W", "S", "S", "W", "S", "S", "W", "S", "S", "W", "S", "S", "W", "S", "S", "W", "S", "S", "W", "S", "S", "Rh", "Rh", "Rh", "Rh", "Rh", "Rh", "Rh", "Rh", "Rh", "Rh", "Rh", "Rh", "Rh", "Rh", "Rh", "Rh", "Rh", "Rh", "Rh", "Rh", "Rh", "Rh", "Rh", "Rh", "Rh", "Rh", "Rh", "Rh", "Rh", "Rh", "Rh", "Rh", "Rh", "Rh", "Rh", "Rh", "Rh", "Rh", "Rh", "Rh", "Rh", "Rh", "Rh", "Rh", "Rh", "Rh", "Rh", "Rh", "Rh", "Rh", "Rh", "Rh", "Rh", "Rh", "Rh", "Rh", "Rh", "Rh", "Rh", "Rh", "Rh", "Rh", "Rh", "Rh", "Rh"], "positions_A": [[2.202, 5.763, 19.683], [2.183, 7.59, 21.257], [2.184, 7.591, 18.133], [0.589, 8.486, 19.684], [0.572, 10.339, 21.222], [0.576, 10.287, 18.084], [-0.989, 11.252, 19.629], [-0.964, 13.073, 21.221], [-0.963, 13.142, 18.084], [5.362, 5.78, 19.66], [5.368, 7.61, 21.222], [5.322, 7.633, 18.084], [3.754, 8.521, 19.685], [3.761, 10.36, 21.222], [3.7, 10.324, 18.086], [2.159, 11.249, 19.66], [2.182, 13.081, 21.222], [2.181, 13.08, 18.07], [8.533, 5.742, 19.659], [8.504, 7.574, 21.222], [8.563, 7.539, 18.084], [6.938, 8.505, 19.63], [6.936, 10.336, 21.19], [6.935, 10.334, 18.044], [5.349, 11.249, 19.63], [5.361, 13.058, 21.221], [5.403, 13.086, 18.082], [0.03, -0.04, 15.844], [2.568, 0.653, 15.739], [0.743, 2.518, 15.74], [-1.105, 4.439, 15.748], [-2.928, 6.327, 15.747], [5.138, 1.316, 15.844], [3.27, 3.168, 15.738], [1.41, 5.062, 15.843], [-0.386, 7.012, 15.843], [7.727, 1.896, 15.845], [5.857, 3.806, 15.748], [3.993, 5.663, 15.843], [2.193, 7.602, 15.855], [3.657, 7.179, 13.587], [-3.292, 7.812, 13.587], [-0.366, 1.478, 13.587], [7.314, 3.378, 13.587], [5.486, 5.279, 13.587], [4.023, 0.211, 13.587], [2.194, 2.112, 13.587], [0.366, 4.012, 13.587], [-1.463, 5.912, 13.587], [6.583, 0.845, 13.587], [4.754, 2.745, 13.587], [2.926, 4.645, 13.587], [1.097, 6.546, 13.587], [2.56, 6.123, 11.372], [5.12, 6.757, 11.372], [8.046, 0.422, 11.372], [6.217, 2.323, 11.372], [4.389, 4.223, 11.372], [-1.829, 7.39, 11.372], [1.097, 1.056, 11.372], [-0.731, 2.956, 11.372], [-2.56, 4.856, 11.372], [0.731, 8.024, 11.372], [3.657, 1.689, 11.372], [1.829, 3.59, 11.372], [0.0, 5.49, 11.372], [1.463, 5.068, 9.174], [4.023, 5.701, 9.174], [2.194, 7.601, 9.174], [5.12, 1.267, 9.174], [3.292, 3.167, 9.174], [-2.926, 6.334, 9.174], [4.754, 8.235, 9.174], [7.68, 1.9, 9.174], [5.852, 3.801, 9.174], [-0.366, 6.968, 9.174], [2.56, 0.633, 9.174], [0.731, 2.534, 9.174], [-1.097, 4.434, 9.174], [0.366, 4.012, 7.0], [2.926, 4.645, 7.0], [1.097, 6.546, 7.0], [4.023, 0.211, 7.0], [2.194, 2.112, 7.0], [5.486, 5.279, 7.0], [3.657, 7.179, 7.0], [6.583, 0.845, 7.0], [4.754, 2.745, 7.0], [-1.463, 5.912, 7.0], [-3.292, 7.812, 7.0], [-0.366, 1.478, 7.0], [7.314, 3.378, 7.0]]}, "structure_after_dft": {"cell_A": [[9.509, 0.0, 0.0], [-4.754, 8.235, 0.0], [0.0, 0.0, 28.257]], "symbols": ["W", "S", "S", "W", "S", "S", "W", "S", "S", "W", "S", "S", "W", "S", "S", "W", "S", "S", "W", "S", "S", "W", "S", "S", "W", "S", "S", "Rh", "Rh", "Rh", "Rh", "Rh", "Rh", "Rh", "Rh", "Rh", "Rh", "Rh", "Rh", "Rh", "Rh", "Rh", "Rh", "Rh", "Rh", "Rh", "Rh", "Rh", "Rh", "Rh", "Rh", "Rh", "Rh", "Rh", "Rh", "Rh", "Rh", "Rh", "Rh", "Rh", "Rh", "Rh", "Rh", "Rh", "Rh", "Rh", "Rh", "Rh", "Rh", "Rh", "Rh", "Rh", "Rh", "Rh", "Rh", "Rh", "Rh", "Rh", "Rh", "Rh", "Rh", "Rh", "Rh", "Rh", "Rh", "Rh", "Rh", "Rh", "Rh", "Rh", "Rh", "Rh"], "positions_A": [[2.207, 5.768, 19.69], [2.186, 7.593, 21.26], [2.187, 7.595, 18.132], [0.594, 8.488, 19.692], [0.57, 10.345, 21.22], [0.572, 10.28, 18.079], [-0.989, 11.256, 19.629], [-0.953, 13.077, 21.217], [-0.954, 13.159, 18.078], [5.372, 5.788, 19.66], [5.376, 7.616, 21.22], [5.321, 7.649, 18.078], [3.757, 8.525, 19.692], [3.76, 10.369, 21.218], [3.69, 10.327, 18.08], [2.156, 11.257, 19.661], [2.185, 13.084, 21.219], [2.184, 13.083, 18.037], [8.537, 5.737, 19.66], [8.504, 7.57, 21.218], [8.576, 7.53, 18.079], [6.945, 8.511, 19.63], [6.94, 10.339, 21.186], [6.94, 10.338, 18.017], [5.355, 11.249, 19.629], [5.365, 13.055, 21.219], [5.418, 13.087, 18.077], [0.039, -0.053, 15.826], [2.567, 0.659, 15.716], [0.75, 2.516, 15.715], [-1.113, 4.44, 15.73], [-2.923, 6.318, 15.73], [5.146, 1.328, 15.827], [3.268, 3.162, 15.714], [1.397, 5.06, 15.824], [-0.394, 7.026, 15.827], [7.745, 1.895, 15.829], [5.865, 3.813, 15.731], [3.986, 5.648, 15.826], [2.193, 7.601, 15.88], [3.657, 7.179, 13.578], [-3.292, 7.812, 13.578], [-0.366, 1.478, 13.578], [7.314, 3.378, 13.578], [5.486, 5.279, 13.578], [4.023, 0.211, 13.578], [2.194, 2.112, 13.578], [0.366, 4.012, 13.578], [-1.463, 5.912, 13.578], [6.583, 0.845, 13.578], [4.754, 2.745, 13.578], [2.926, 4.645, 13.578], [1.097, 6.546, 13.578], [2.56, 6.123, 11.378], [5.12, 6.757, 11.378], [8.046, 0.422, 11.378], [6.217, 2.323, 11.378], [4.389, 4.223, 11.378], [-1.829, 7.39, 11.378], [1.097, 1.056, 11.378], [-0.731, 2.956, 11.378], [-2.56, 4.856, 11.378], [0.731, 8.024, 11.378], [3.657, 1.689, 11.378], [1.829, 3.59, 11.378], [0.0, 5.49, 11.378], [1.463, 5.068, 9.182], [4.023, 5.701, 9.182], [2.194, 7.601, 9.182], [5.12, 1.267, 9.182], [3.292, 3.167, 9.182], [-2.926, 6.334, 9.182], [4.754, 8.235, 9.182], [7.68, 1.9, 9.182], [5.852, 3.801, 9.182], [-0.366, 6.968, 9.182], [2.56, 0.633, 9.182], [0.731, 2.534, 9.182], [-1.097, 4.434, 9.182], [0.366, 4.012, 7.012], [2.926, 4.645, 7.012], [1.097, 6.546, 7.012], [4.023, 0.211, 7.012], [2.194, 2.112, 7.012], [5.486, 5.279, 7.012], [3.657, 7.179, 7.012], [6.583, 0.845, 7.012], [4.754, 2.745, 7.012], [-1.463, 5.912, 7.012], [-3.292, 7.812, 7.012], [-0.366, 1.478, 7.012], [7.314, 3.378, 7.012]]}}], "notes_on_the_results": {"notes": ["the sheet is chemically bound, by over 1 J/m², so mixed states may lie in its gap, and the barriers only say where the free sheet's edges would lie"]}, "run_times": ["starting structure from the learned potential PET-MAD, 2 runs (79 to 92 atoms): 48 to 51 s each on 16 vCPUs (Intel Xeon).", "r²SCAN+rVV10 relaxation in our DFT code, 2 runs (79 to 92 atoms): 239 to 373 s each on 16 vCPUs (AMD EPYC).", "r²SCAN+rVV10 single point in our DFT code, 2 runs (79 to 92 atoms): 168 to 182 s each on 60 vCPUs (AMD EPYC).", "r²SCAN+rVV10 single points on the whole and its two parts in our DFT code (79 atoms): 164 s on 16 vCPUs (AMD EPYC).", "r²SCAN+rVV10 single points on the whole and its two parts in our DFT code (92 atoms): 204 s on 16 vCPUs (AMD EPYC)."]}